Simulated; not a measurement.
{"formula": "InUCl5", "space_group": "C2/c", "property": "Bader charges", "method": {"name": "r²SCAN+U (U = 1 eV on uranium), with Bader's analysis of the density", "program": "our DFT code", "known_error": "In our tests on over 100 crystals, our DFT code's and VASP's mean charges of an element differed by 0.01 e in the median, and by about 0.3 e at most, in perchlorates, where our DFT code's match a calculation with all the electrons."}, "notes": ["Sites are numbered by element in the order of the structure's list, and are given only where an element's atoms differ by 0.05 e or more.", "A Bader charge is not an oxidation state: in a salt it's usually smaller, and in an alloy it also counts how the atoms share the space.", "Our own script averages the atoms' charges, and gives any maximum of the density on a bond between two like atoms of a non-metal or metalloid to those atoms.", "The values leave out spin–orbit coupling.", "The remaining notes are on the crystal's structure and ground state.", "The ground state's moments on uranium are the spins alone, without the orbital moments that spin–orbit coupling brings. The real moments on uranium, and their order, may be quite different, or they may vanish.", "In our tests on UO₂, CeO₂ and CeF₃, the gap in r²SCAN+U was about 1 to 3 eV too narrow (against the measured gaps in Chen and Kaltsoyannis, J. Phys. Chem. C 126, 11426, 2022; Lukens et al., Chemical Science, 2023; and Itoh et al., Journal of Luminescence, 2009).", "With spin–orbit coupling a gap in r²SCAN+U is usually too narrow, so it needn't be nearer the real one than the gap without.", "r²SCAN+U can choose the wrong magnetic order, or give one to a crystal that really has none."], "caution": "The crystal's structure or ground state is in some doubt; see the notes after the results.", "values": {"mean_charges_e": {"In": 0.86, "U": 2.43, "Cl": -0.66}, "charges_of_unlike_sites_e": {"Cl1": -0.7, "Cl2": -0.66, "Cl3": -0.63}, "mean_basin_volumes_Å3": {"In": 32.7, "U": 19.2, "Cl": 34.8}}, "structure": {"cell": {"a": 11.321, "b": 8.924, "c": 10.492, "beta": 108.95}, "sites": [["In", "4e", 0, 0.4801, 0.25], ["U", "4a", 0, 0, 0], ["Cl", "4e", 0, 0.0894, 0.25], ["Cl", "8f", 0.0571, 0.2778, 0.5746], ["Cl", "8f", 0.2335, 0.0652, 0.0669]], "relaxed_in": "r²SCAN+U (U = 1 eV on uranium)", "starting_structure": "a calculated one from the Alexandria database"}, "ground_state": {"method": "r²SCAN+U", "program": "our DFT code", "energy_above_hull_meV_per_atom": 101, "magnetic_order": "antiferromagnetic", "kind_of_order_is_decided_in_this_method": false}, "notes_on_the_results": {"notes": ["The basins leave out 10% of the cell, where the density is under 0.001 electrons per bohr³.", "The remaining notes are on the crystal's structure and ground state.", "The magnetic order is undecided, since the lowest states are too close to rank with confidence.", "The gap depends on the order: in r²SCAN+U and on the same k-points, another state, with a net moment of 2.0 μB per formula unit, has a gap that is 0.15 eV narrower."]}, "run_times": {"this_property": ["Our DFT code, r²SCAN+U single point with Bader charges (14 atoms, 75 k-points, spin-polarised): 2.2 min on 16 vCPUs (Intel Xeon)."]}}